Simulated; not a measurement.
{"formula": "C14H8Li2O4", "space_group": "P2_1/c", "property": "Seebeck coefficient against doping and temperature", "of": {"carriers": "electrons"}, "method": {"name": "Boltzmann equation at a constant relaxation time, on r²SCAN's bands with spin–orbit coupling and without rVV10", "program": "The DFT code and BoltzTraP2 26.3.1", "known_error": "In our only tests with gaps over 1 eV in r²SCAN, on three oxides and TiCoSb, whose gaps reach 2.2 eV, it fell short of all 14 measured coefficients, typically by a third. Our checks add no k-points between the lines that a note describes, so a value can occasionally be off by several times what they show, above all where many bands cross near an edge, as in a supercell."}, "notes": ["Each mass is that of one parabolic band with as many electrons and the same conductivity or Seebeck coefficient.", "While one sign of carrier conducts, the coefficient depends on how the relaxation time changes with energy, and not on its length. The second set of values has scattering in proportion to the density of states, which in doped crystals missed measurements by more, nearly always falling short, and sometimes had the wrong sign.", "The highest power factor is sought among the dopings of 10¹⁷ to 10²¹ per cm³ that give the coefficient the carriers' own sign, and leave the Fermi level within 0.5 eV of the gap.", "Doping only moves the Fermi level in the static crystal's bands, which is crude at 10²¹ per cm³. Phonon drag and polarons are left out, and whether the crystal can be so doped or so heated isn't calculated.", "The remaining notes are on the crystal's structure and ground state.", "The gap in r²SCAN+rVV10 is typically 20 to 30% too narrow, by our tests."], "caution": "Some of these results are doubtful; see the notes after them.", "values": {"net_doping_per_cm3": [1e+18, 1e+19, 1e+20, 1e+21], "seebeck_coefficient_microvolt_per_K": {"300 K": [-688, -490, -292, -99], "600 K": [-736, -537, -338, -136], "900 K": [-754, -556, -357, -152]}, "seebeck_coefficient_with_scattering_by_density_of_states_microvolt_per_K": {"300 K": [-681, -483, -286, -109], "600 K": [-745, -546, -348, -151], "900 K": [-769, -571, -372, -170]}, "seebeck_coefficient_by_axis_microvolt_per_K": {"best conducting": {"300 K": [-692, -494, -296, -102], "600 K": [-736, -538, -339, -135], "900 K": [-753, -554, -355, -149]}, "second": {"300 K": [-673, -474, -276, -84], "600 K": [-731, -533, -334, -140], "900 K": [-760, -562, -364, -165]}, "third": {"300 K": [-692, -494, -296, -109], "600 K": [-757, -559, -361, -166], "900 K": [-787, -589, -390, -191]}}, "conductivity_over_relaxation_time_1e18_per_ohm_m_s": {"300 K": [0.0087, 0.087, 0.86, 7.6], "600 K": [0.0073, 0.073, 0.72, 6.5], "900 K": [0.0063, 0.063, 0.62, 5.7]}, "conductivity_over_relaxation_time_by_axis_1e18_per_ohm_m_s": {"best conducting": {"300 K": [0.021, 0.21, 2.1, 19], "600 K": [0.018, 0.18, 1.8, 16], "900 K": [0.015, 0.15, 1.5, 14]}, "second": {"300 K": [0.0052, 0.052, 0.5, 3.9], "600 K": [0.0039, 0.039, 0.39, 3.4], "900 K": [0.0034, 0.034, 0.34, 3.1]}, "third": {"300 K": [0.00016, 0.0016, 0.015, 0.14], "600 K": [0.00014, 0.0014, 0.014, 0.14], "900 K": [0.00014, 0.0014, 0.014, 0.14]}}, "fermi_level_above_the_conduction_band_bottom_eV": {"300 K": [-0.16, -0.1, -0.03, 0.05], "600 K": [-0.35, -0.23, -0.11, 0.04], "900 K": [-0.56, -0.38, -0.2, 0.01]}, "conductivity_mass_in_electron_masses": {"300 K": [3.2, 3.2, 3.3, 3.7], "600 K": [3.9, 3.9, 3.9, 4.3], "900 K": [4.5, 4.5, 4.5, 5.0]}, "seebeck_mass_in_electron_masses": {"300 K": [4.5, 4.5, 4.4, 3.5], "600 K": [3.3, 3.3, 3.2, 2.7], "900 K": [2.5, 2.5, 2.5, 2.1]}, "highest_power_factor_over_relaxation_time_1e10_W_per_m_K2_s": {"300 K": 10, "600 K": 14, "900 K": 14}, "doping_at_that_power_factor_per_cm3": {"300 K": 4e+20, "600 K": 6e+20, "900 K": 6e+20}, "seebeck_coefficient_at_that_power_factor_microvolt_per_K": {"300 K": -178, "600 K": -188, "900 K": -195}, "gap_of_these_bands_eV": 2.94}, "structure": {"cell": {"a": 12.675, "b": 5.183, "c": 8.044, "beta": 98.77}, "sites": [["Li", "4e", 0.0103, 0.1095, 0.1515], ["H", "4e", 0.2284, 0.5936, 0.4264], ["H", "4e", 0.2566, 0.2007, 0.2049], ["H", "4e", 0.411, 0.6374, 0.3712], ["H", "4e", 0.4411, 0.1575, 0.1579], ["C", "4e", 0.1209, 0.6071, 0.1117], ["C", "4e", 0.2295, 0.5571, 0.0682], ["C", "4e", 0.2751, 0.74, 0.9737], ["C", "4e", 0.2908, 0.1549, 0.6312], ["C", "4e", 0.3794, 0.7152, 0.9451], ["C", "4e", 0.3959, 0.1774, 0.6043], ["C", "4e", 0.4435, 0.5089, 0.0124], ["O", "4e", 0.0782, 0.6788, 0.5666], ["O", "4e", 0.0785, 0.0571, 0.6971]], "relaxed_in": "r²SCAN+rVV10", "starting_structure": "a measured one from the Crystallography Open Database"}, "ground_state": {"method": "r²SCAN+rVV10", "program": "dft", "energy_above_hull_meV_per_atom": 144, "magnetic_order": "none"}, "notes_on_the_results": {"notes": ["The bands have a gap of 2.94 eV, against a gap of 2.94 eV without spin–orbit coupling.", "The sums count the calculated bands' states within 1.2 eV of the band edges, with BoltzTraP2's limit on the Fermi function's argument (fd._FD_XMAX) set to 60. For the second set, our script finds the mean squared velocity at each energy in bins of 0.005 meV, on up to eight randomly shifted k-meshes.", "BoltzTraP2 interpolated the bands from 1,084 k-points that symmetry leaves distinct, and misses further points near the edges by about 1 meV. The crystal's lattice planes lie up to 12.5 Å apart, so each k-point near a band edge was put on a line of 16 across the zone, at right angles to those planes. As a check, the sums were repeated with lines of half as many, and with a Fourier series that is smoother from one line to the next, each time with other random shifts. That changes the given tables of Seebeck coefficients and conductivities by 5% or less, with a coefficient's size taken as at least 86 μV/K and at most 500.", "The values without an axis are for grains of all orientations side by side. In so low a symmetry the axes are the conductivity's principal ones, which are found anew at each doping and temperature. It can conduct under 5% as well along the third as it does at best, so the coefficient there is of little use."]}, "run_times": {"this_property": ["r²SCAN single point, 2 runs (56 atoms): 8 s (18 k-points) and 14 s (72 k-points) on 16 vCPUs (AMD EPYC).", "r²SCAN single point with band energies, 2 runs (56 atoms, 18 k-points): 9 s (bands at 24 k-points) and 16 s (bands at 62 k-points) on 16 vCPUs (AMD EPYC).", "r²SCAN+SOC single point with band energies, 3 runs (56 atoms, 18 k-points): from 53 s (bands at 25 k-points) to 2.2 min (bands at 104 k-points) on 16 vCPUs (Intel Xeon), summing to 4.1 min.", "r²SCAN+SOC single point with band energies, 5 runs (56 atoms, 18 k-points): from 2.1 min (bands at 188 k-points) to 12 min (bands at 189 k-points) on 16 vCPUs (Intel Xeon), summing to 32 min.", "BoltzTraP2, band interpolation and Boltzmann transport, 3 runs (56 atoms, 18 bands): from 17 s (548 irreducible k-points) to 26 s (1,084 irreducible k-points) on 4 vCPUs (AMD EPYC), summing to 68 s.", "Together these used 9.9 vCPU-hours."]}}